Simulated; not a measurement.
{"formula": "NaVTcS3", "space_group": "P-1", "property": "band gap", "method": {"name": "HSE06, without phonons or spin–orbit coupling", "program": "dft", "known_error": "In our tests on 44 magnetic insulators of 3d metals, HSE06 missed the measured gap, mostly an edge of absorption, by 0.7 eV on average, and was usually too wide."}, "notes": ["Whether the gap is direct is judged in the zone of the magnetic cell, which is twice as large as the crystal's primitive cell and folds its bands.", "HSE06 can open a false gap in a magnetic chalcogenide, pnictide or intermetallic compound of V, Cr, Fe, Co or Ni that is really a metal, or make a real gap far too wide: in one of our tests three times the measured one.", "The remaining notes are on the crystal's structure and ground state.", "r²SCAN can choose the wrong magnetic order, or give one to a crystal that really has none."], "caution": "The crystal's structure or ground state is in some doubt; see the notes after the results.", "values": {"band_gap_eV": 0.9, "gap_type": "indirect", "least_direct_gap_eV": 0.94}, "structure": {"cell": {"a": 3.383, "b": 7.571, "c": 9.319, "alpha": 67.66, "beta": 88.92, "gamma": 89.79}, "sites": [["Na", "2i", 0.2344, 0.0073, 0.2199], ["V", "2i", 0.2399, 0.5705, 0.0945], ["Tc", "2i", 0.2857, 0.498, 0.6324], ["S", "2i", 0.2169, 0.2906, 0.5061], ["S", "2i", 0.2613, 0.2259, 0.8729], ["S", "2i", 0.2705, 0.6749, 0.8188]], "relaxed_in": "r²SCAN", "starting_structure": "a calculated one from the Alexandria database"}, "ground_state": {"method": "r²SCAN", "program": "dft", "energy_above_hull_meV_per_atom": 74, "band_gap_eV": 0.2, "magnetic_order": "antiferromagnetic"}, "notes_on_the_results": {"notes": ["The remaining notes are on the crystal's structure and ground state.", "The crystal's relaxation began in space group P2_1/m with 12 atoms in the primitive cell, and didn't keep that symmetry.", "A non-collinear magnetic order, of which none was calculated, is likely to be lower.", "Calculated moments can open a gap as narrow as this crystal's in one that is really a metal, as r²SCAN's do in TaSe₂, though a real gap may also be wider."]}, "run_times": {"this_property": ["HSE06 single point with band energies, 5 runs (24 atoms, 18 k-points, spin-polarised): from 54 s (bands at 15 k-points) to 1.8 min (bands at 14 k-points) on 16 vCPUs, summing to 6.5 min.", "PBEsol+U single point, 2 runs (24 atoms, 8 k-points, spin-polarised): 16 to 21 s each on 4 vCPUs (Intel Xeon).", "PBEsol+U search for the lowest filling of the orbitals (24 atoms, 8 k-points, spin-polarised, light settings): 2.5 min on 4 vCPUs (Intel Xeon).", "Together these used 1.9 vCPU-hours."]}}